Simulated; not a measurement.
{"formula": "ScPd6Pt", "space_group": "P4/mmm", "property": "electric field gradients and quadrupole couplings", "method": {"name": "r²SCAN", "program": "dft", "known_error": "In our tests on 74 crystals, 83 quadrupole couplings of various elements lay typically 10% from the measured ones, and within 25% four times in five, though small ones can be far off."}, "notes": ["Spin–orbit coupling is left out, which can move the gradients at and beside Pt. In our tests it moved some heavy elements' by next to nothing, and Bi's in Bi₂Se₃ by over half."], "caution": "Some of these results are doubtful; see the notes after them.", "values": {"sites": null}, "structure": {"cell": {"a": 5.52, "c": 4.03}, "sites": [["Sc", "1a", 0, 0, 0], ["Pd", "2f", 0, 0.5, 0], ["Pd", "4k", 0.2509, 0.2509, 0.5], ["Pt", "1c", 0.5, 0.5, 0]], "relaxed_in": "r²SCAN", "starting_structure": "a calculated one from the Alexandria database"}, "ground_state": {"method": "r²SCAN", "program": "dft", "energy_above_hull_meV_per_atom": 53, "magnetic_order": "none"}, "notes_on_the_results": {"notes": ["The gradients are for atoms at rest. Vzz is the tensor's principal value of largest size, in 10²¹ V/m², and η its asymmetry. A site's number counts its element's sites in the structure's order. None is given as a value, since a gradient at Pt didn't settle.", "The gradient at Pt didn't settle, since its Vzz of about −0.50 changes by 0.19 on a coarser mesh of k-points.", "Vzz at other sites: Sc −1.02, Pd1 +8.46, Pd2 +2.05.", "At another element's site that isn't called unsure, a coarser mesh of k-points may change the gradient by up to a quarter, or by 0.04 × 10²¹ V/m² where it is small."]}, "run_times": {"this_property": ["r²SCAN single point with electric field gradients (8 atoms, 3,146 k-points, 800 eV cutoff): 19 s on 16 vCPUs (AMD EPYC).", "r²SCAN single point with electric field gradients (8 atoms, 1,408 k-points, 800 eV cutoff): 82 s on 4 vCPUs (Intel Xeon).", "Together these used 11 vCPU-minutes."]}}